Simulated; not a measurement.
{"formula": "MgV4O8F4", "space_group": "P1", "property": "band gap and magnetic moments under pressure", "method": {"name": "r²SCAN+U (U = 1 eV on V), from cells of slightly less and more volume with the shape and atoms relaxed, at 0 K", "program": "dft", "known_error": "In our tests of r²SCAN on nine mostly stiff crystals without moments, the gap's dE/d ln V was on average 1.0 eV from the measured one and its dE/dP 7 meV per GPa, though a soft crystal's error per GPa can be many times that, and those tests say nothing of a magnet's slopes."}, "notes": ["The remaining notes are on the crystal's structure and ground state.", "r²SCAN+U can choose the wrong magnetic order, or give one to a crystal that really has none.", "A U can give moments to a compound with one d electron that really has none, as it does the metal SrVO₃, and VO₂, whose ions really pair."], "caution": "Some of these results are doubtful; see the notes after them.", "structure": {"cell": {"a": 4.975, "b": 5.333, "c": 8.836, "alpha": 82.46, "beta": 77.57, "gamma": 67.19}, "sites": [["Mg", "1a", -0.0055, 0.0106, -0.0027], ["V", "1a", 0.0092, 0.6421, 0.4356], ["V", "1a", 0.2353, -0.0031, 0.6423], ["V", "1a", 0.3281, 0.434, 0.8979], ["V", "1a", 0.6595, 0.5443, 0.1654], ["O", "1a", -0.001, 0.6172, 0.0164], ["O", "1a", 0.0371, 0.3919, 0.5686], ["O", "1a", 0.1588, 0.8759, 0.4977], ["O", "1a", 0.267, 0.1811, 0.83], ["O", "1a", 0.3076, 0.5121, 0.3015], ["O", "1a", 0.3982, 0.6571, 0.7568], ["O", "1a", 0.6007, 0.3327, 0.0129], ["O", "1a", 0.7421, 0.6615, 0.3142], ["F", "1a", 0.4042, 0.8418, 0.0665], ["F", "1a", 0.6307, 0.954, 0.5415], ["F", "1a", 0.8825, 0.0284, 0.7837], ["F", "1a", 0.9195, 0.1751, 0.2011]], "relaxed_in": "r²SCAN+U (U = 1 eV on V)", "starting_structure": "a calculated one from the Materials Project"}, "values": {"gap_slope_with_pressure_meV_per_GPa": -11.0, "gap_slope_with_log_volume_eV": 0.55, "least_direct_gap_slope_with_log_volume_eV": 1.08, "log_moment_slope_with_log_volume": 0.03, "hydrostatic_bulk_modulus_GPa": 49.8}, "ground_state": {"method": "r²SCAN+U", "program": "dft", "energy_above_hull_meV_per_atom": 94, "band_gap_eV": 0.95, "magnetic_order": "antiferromagnetic", "kind_of_order_is_decided_in_this_method": false}, "notes_on_the_results": {"notes": ["With 2% less and more volume (steps of 0.02 in ln V), and the shape and atoms relaxed, in the same magnetic order, the pressure changes by +1.01 and −0.98 GPa, which is a bulk modulus of 49.8 GPa. Each 1% of volume changes a by 0.18%, b by 0.45% and c by 0.28%, and the angles too.", "The r²SCAN+U gap changes by −10 meV when squeezed and by +12 meV when stretched, so dE/d ln V is 0.55 eV and dE/dP is −11.0 meV per GPa.", "The least direct gap changes by −20 meV when squeezed and by +23 meV when stretched, so its dE/d ln V is 1.08 eV and its dE/dP is −21.7 meV per GPa.", "The integral of the spin density's size, which is 0.16 μB per atom, changes by −0.04% when squeezed and by +0.06% when stretched, so d ln m/d ln V is 0.03.", "A slope of under 1 eV in the volume is within the method's error, so even its sign is unsure.", "The remaining notes are on the crystal's structure and ground state.", "The magnetic order is undecided, since the lowest states are too close to rank with confidence.", "The gap depends on the order: in r²SCAN+U and on the same k-points, another state, with a net moment of 2.0 μB per formula unit, has a gap that is 0.12 eV narrower."]}, "run_times": {"this_property": ["r²SCAN+U relaxation in a fixed cell, 11 runs (34 atoms, 98 k-points, spin-polarised): from 3.9 min (4 steps) to 7.5 min (8 steps) on 16 vCPUs (AMD EPYC), summing to 60 min.", "r²SCAN+U single point with band energies, 3 runs (34 atoms, 98 k-points, bands at 63 k-points, spin-polarised): 73 s to 2.2 min each on 16 vCPUs (AMD EPYC), summing to 4.6 min.", "Together these used 17 vCPU-hours."]}}